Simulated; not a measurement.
{"series": "GaN with 16 Sc on cation sites, in a cell of 48 formula units, stress-free", "what_changes": "the dopants' arrangement", "about": "These values are gathered from the members' own records, and the series may have further members that aren't given here. A pair of members is compared in the methods that have both. The methods disagree on it if two put it in opposite orders, each by more than any stated margin, and it's otherwise too close to tell if one is within that margin. Signs are counted likewise. A percentage is null where the mean size is within the margin. Agreement between methods doesn't show that they're right.", "quantities": [{"quantity": "the rock salt phase's energy over the wurtzite phase's, in meV per formula unit", "methods_and_checks": ["DFT, from structures that the learned potential PET-MAD proposed. Each semilocal functional has its own relaxations, and any other method is a single point on those of r²SCAN+rVV10. Rock salt's cations are always quasi-random. The nearest checks against measurements follow, for r²SCAN+rVV10. The dopant's share past which rock salt is lower than wurtzite, against where it first appears in films: 33% off on 4 values (mark 25%). This missed our marks. It's 49% against 35 to 40% in AlScN, 37% against 58% in ZnMgO, and 19% against 30% in AlCrN."], "members": [{"member": "in quasi-random arrangement 1", "r²SCAN+rVV10": 352.8, "r²SCAN": 409.2, "PBEsol": 330.5, "LDA": 321.0, "HSE06": 415.4}, {"member": "in quasi-random arrangement 2", "r²SCAN+rVV10": 361.5, "r²SCAN": 417.6, "PBEsol": 339.3, "LDA": 330.7, "HSE06": 423.2}, {"member": "in quasi-random arrangement 3", "r²SCAN+rVV10": 358.3, "r²SCAN": 414.5, "PBEsol": 336.4, "LDA": 327.5, "HSE06": 420.2}, {"member": "in quasi-random arrangement 4", "r²SCAN+rVV10": 346.6, "r²SCAN": 403.2, "PBEsol": 325.2, "LDA": 314.9, "HSE06": 410.0}, {"member": "filling adjacent basal planes in turn", "r²SCAN+rVV10": 324.7, "r²SCAN": 382.1, "PBEsol": 311.5, "LDA": 301.1, "HSE06": 388.7}, {"member": "confined to every second basal plane", "r²SCAN+rVV10": 323.9, "r²SCAN": 381.4, "PBEsol": 305.8, "LDA": 294.3, "HSE06": 388.7}, {"member": "filling whole columns along c", "r²SCAN+rVV10": 364.4, "r²SCAN": 420.9, "PBEsol": 340.8, "LDA": 331.6, "HSE06": 427.0}], "agreement": {"margin": 2.0, "all methods": {"on_each_member's_sign": {"agree": 7, "disagree": 0}, "on_each_pair's_order": {"agree": 19, "disagree": 0, "too_close_to_tell": 2}}, "r²SCAN against r²SCAN+rVV10": {"on_each_member's_sign": {"agree": 7, "disagree": 0}, "on_each_pair's_order": {"agree": 20, "disagree": 0, "too_close_to_tell": 1}, "mean_difference": 56.7, "mean_absolute_difference_as_percent_of_the_mean_size": 16.3, "mean_absolute_difference_in_changes_between_members_as_percent_of_their_mean_size": 3.3}, "PBEsol against r²SCAN+rVV10": {"on_each_member's_sign": {"agree": 7, "disagree": 0}, "on_each_pair's_order": {"agree": 19, "disagree": 0, "too_close_to_tell": 2}, "mean_difference": -20.4, "mean_absolute_difference_as_percent_of_the_mean_size": 5.9, "mean_absolute_difference_in_changes_between_members_as_percent_of_their_mean_size": 19.5}, "LDA against r²SCAN+rVV10": {"on_each_member's_sign": {"agree": 7, "disagree": 0}, "on_each_pair's_order": {"agree": 19, "disagree": 0, "too_close_to_tell": 2}, "mean_difference": -30.2, "mean_absolute_difference_as_percent_of_the_mean_size": 8.7, "mean_absolute_difference_in_changes_between_members_as_percent_of_their_mean_size": 15.9}, "HSE06 against r²SCAN+rVV10": {"on_each_member's_sign": {"agree": 7, "disagree": 0}, "on_each_pair's_order": {"agree": 20, "disagree": 0, "too_close_to_tell": 1}, "mean_difference": 63.0, "mean_absolute_difference_as_percent_of_the_mean_size": 18.1, "mean_absolute_difference_in_changes_between_members_as_percent_of_their_mean_size": 6.9}}}, {"quantity": "the wurtzite phase's gap, in eV", "methods_and_checks": ["DFT, from structures that the learned potential PET-MAD proposed. Each semilocal functional has its own relaxations, and any other method is a single point on those of r²SCAN+rVV10. The gap counts a defect's level. The nearest checks against measurements follow. The HSE06 gap, against AlScN, AlBN, AlYN and ZnMgO films: 12% off on 13 values (mark 10%); the changes are 39% off; 7 of 8 go the right way. This missed our marks."], "members": [{"member": "in quasi-random arrangement 1", "r²SCAN+rVV10": 2.93, "r²SCAN": 2.94, "PBEsol": 2.49, "LDA": 2.68, "HSE06": 3.74}, {"member": "in quasi-random arrangement 2", "r²SCAN+rVV10": 2.9, "r²SCAN": 2.91, "PBEsol": 2.46, "LDA": 2.66, "HSE06": 3.71}, {"member": "in quasi-random arrangement 3", "r²SCAN+rVV10": 2.82, "r²SCAN": 2.83, "PBEsol": 2.38, "LDA": 2.58, "HSE06": 3.63}, {"member": "in quasi-random arrangement 4", "r²SCAN+rVV10": 2.93, "r²SCAN": 2.94, "PBEsol": 2.49, "LDA": 2.69, "HSE06": 3.75}, {"member": "filling adjacent basal planes in turn", "r²SCAN+rVV10": 2.81, "r²SCAN": 2.8, "PBEsol": 2.36, "LDA": 2.57, "HSE06": 3.61}, {"member": "confined to every second basal plane", "r²SCAN+rVV10": 2.71, "r²SCAN": 2.71, "PBEsol": 2.28, "LDA": 2.48, "HSE06": 3.54}, {"member": "filling whole columns along c", "r²SCAN+rVV10": 2.97, "r²SCAN": 2.98, "PBEsol": 2.54, "LDA": 2.73, "HSE06": 3.8}], "agreement": {"margin": 0.03, "all methods": {"on_each_member's_sign": {"agree": 7, "disagree": 0}, "on_each_pair's_order": {"agree": 17, "disagree": 0, "too_close_to_tell": 4}}, "r²SCAN against r²SCAN+rVV10": {"on_each_member's_sign": {"agree": 7, "disagree": 0}, "on_each_pair's_order": {"agree": 17, "disagree": 0, "too_close_to_tell": 4}, "mean_difference": 0.00571, "mean_absolute_difference_as_percent_of_the_mean_size": 0.3, "mean_absolute_difference_in_changes_between_members_as_percent_of_their_mean_size": 7.1}, "PBEsol against r²SCAN+rVV10": {"on_each_member's_sign": {"agree": 7, "disagree": 0}, "on_each_pair's_order": {"agree": 17, "disagree": 0, "too_close_to_tell": 4}, "mean_difference": -0.439, "mean_absolute_difference_as_percent_of_the_mean_size": 15.3, "mean_absolute_difference_in_changes_between_members_as_percent_of_their_mean_size": 7.1}, "LDA against r²SCAN+rVV10": {"on_each_member's_sign": {"agree": 7, "disagree": 0}, "on_each_pair's_order": {"agree": 17, "disagree": 0, "too_close_to_tell": 4}, "mean_difference": -0.24, "mean_absolute_difference_as_percent_of_the_mean_size": 8.4, "mean_absolute_difference_in_changes_between_members_as_percent_of_their_mean_size": 5.3}, "HSE06 against r²SCAN+rVV10": {"on_each_member's_sign": {"agree": 7, "disagree": 0}, "on_each_pair's_order": {"agree": 17, "disagree": 0, "too_close_to_tell": 4}, "mean_difference": 0.816, "mean_absolute_difference_as_percent_of_the_mean_size": 28.5, "mean_absolute_difference_in_changes_between_members_as_percent_of_their_mean_size": 12.4}}}, {"quantity": "the barrier to uniform reversal by the layered hexagonal structure, in meV per formula unit", "methods_and_checks": ["DFT, from structures that the learned potential PET-MAD proposed. Each semilocal functional has its own relaxations, and any other method is a single point on those of r²SCAN+rVV10. A barrier is its top over the starting state, so it leaves out the larger climb from any lower structure on the way. Barriers have no measured values. The nearest checks against measurements follow, for r²SCAN+rVV10. The steepest slope of a uniform reversal's energy against its polarisation, in stress-free cells, against alloy films' coercive fields: 4.0 times as large on 9 values (mark 50%). This missed our marks. In clamped AlScN it's 6 times. Films switch by nuclei and moving walls. That slope's relative changes, against those of coercive fields: the changes are 39% off; 12 of 14 go the right way. This met our marks."], "members": [{"member": "in quasi-random arrangement 1", "r²SCAN+rVV10": 199.7, "r²SCAN": 211.4, "PBEsol": 181.5, "LDA": 180.8, "HSE06": 209.0}, {"member": "in quasi-random arrangement 2", "r²SCAN+rVV10": 202.6, "r²SCAN": 213.9, "PBEsol": 184.4, "LDA": 184.4, "HSE06": 211.6}, {"member": "in quasi-random arrangement 3", "r²SCAN+rVV10": 203.2, "r²SCAN": 214.8, "PBEsol": 185.2, "LDA": 185.0, "HSE06": 212.4}, {"member": "in quasi-random arrangement 4", "r²SCAN+rVV10": 201.0, "r²SCAN": 212.5, "PBEsol": 183.0, "LDA": 182.7, "HSE06": 209.8}, {"member": "filling adjacent basal planes in turn", "r²SCAN+rVV10": 226.1, "r²SCAN": 239.4, "PBEsol": 209.7, "LDA": 210.8, "HSE06": 236.4}, {"member": "confined to every second basal plane", "r²SCAN+rVV10": 214.9, "r²SCAN": 228.0, "PBEsol": 197.9, "LDA": 197.8, "HSE06": 223.0}, {"member": "filling whole columns along c", "r²SCAN+rVV10": 211.7, "r²SCAN": 223.7, "PBEsol": 192.1, "LDA": 192.3, "HSE06": 220.5}], "agreement": {"margin": 2.0, "all methods": {"on_each_member's_sign": {"agree": 7, "disagree": 0}, "on_each_pair's_order": {"agree": 18, "disagree": 0, "too_close_to_tell": 3}}, "r²SCAN against r²SCAN+rVV10": {"on_each_member's_sign": {"agree": 7, "disagree": 0}, "on_each_pair's_order": {"agree": 18, "disagree": 0, "too_close_to_tell": 3}, "mean_difference": 12.1, "mean_absolute_difference_as_percent_of_the_mean_size": 5.8, "mean_absolute_difference_in_changes_between_members_as_percent_of_their_mean_size": 8.3}, "PBEsol against r²SCAN+rVV10": {"on_each_member's_sign": {"agree": 7, "disagree": 0}, "on_each_pair's_order": {"agree": 18, "disagree": 0, "too_close_to_tell": 3}, "mean_difference": -17.9, "mean_absolute_difference_as_percent_of_the_mean_size": 8.6, "mean_absolute_difference_in_changes_between_members_as_percent_of_their_mean_size": 10.5}, "LDA against r²SCAN+rVV10": {"on_each_member's_sign": {"agree": 7, "disagree": 0}, "on_each_pair's_order": {"agree": 18, "disagree": 0, "too_close_to_tell": 3}, "mean_difference": -17.9, "mean_absolute_difference_as_percent_of_the_mean_size": 8.6, "mean_absolute_difference_in_changes_between_members_as_percent_of_their_mean_size": 13.8}, "HSE06 against r²SCAN+rVV10": {"on_each_member's_sign": {"agree": 7, "disagree": 0}, "on_each_pair's_order": {"agree": 18, "disagree": 0, "too_close_to_tell": 3}, "mean_difference": 9.07, "mean_absolute_difference_as_percent_of_the_mean_size": 4.4, "mean_absolute_difference_in_changes_between_members_as_percent_of_their_mean_size": 6.9}}}, {"quantity": "the barrier on the lowest free path found, in meV per formula unit", "methods_and_checks": ["DFT, from structures that the learned potential PET-MAD proposed. Each semilocal functional has its own relaxations, and any other method is a single point on those of r²SCAN+rVV10. A barrier is its top over the starting state, so it leaves out the larger climb from any lower structure on the way. On a free path the rows of atoms needn't reverse in step, so its barrier depends on the cell's size. The main method is r²SCAN+rVV10. The other methods have only the saddle that is highest in the main one. Barriers have no measured values. The nearest checks against measurements follow, for r²SCAN+rVV10. The steepest slope of a uniform reversal's energy against its polarisation, in stress-free cells, against alloy films' coercive fields: 4.0 times as large on 9 values (mark 50%). This missed our marks. In clamped AlScN it's 6 times. Films switch by nuclei and moving walls. That slope's relative changes, against those of coercive fields: the changes are 39% off; 12 of 14 go the right way. This met our marks."], "members": [{"member": "in quasi-random arrangement 1", "r²SCAN+rVV10": 88.1, "r²SCAN": 83.5, "PBEsol": 82.1, "LDA": 87.1, "HSE06": 80.9}, {"member": "in quasi-random arrangement 2", "r²SCAN+rVV10": 86.6, "r²SCAN": 82.7, "PBEsol": 80.4, "LDA": 85.4, "HSE06": 80.4}, {"member": "in quasi-random arrangement 3", "r²SCAN+rVV10": 84.6, "r²SCAN": 80.4, "PBEsol": 79.1, "LDA": 84.2, "HSE06": 78.1}, {"member": "in quasi-random arrangement 4", "r²SCAN+rVV10": 80.9, "r²SCAN": 76.2, "PBEsol": 76.1, "LDA": 81.3, "HSE06": 73.5}, {"member": "filling adjacent basal planes in turn", "r²SCAN+rVV10": 78.3, "r²SCAN": 73.7, "PBEsol": 72.2, "LDA": 76.8, "HSE06": 70.5}, {"member": "confined to every second basal plane", "r²SCAN+rVV10": 88.0, "r²SCAN": 82.8, "PBEsol": 81.7, "LDA": 87.5, "HSE06": 79.4}, {"member": "filling whole columns along c", "r²SCAN+rVV10": 92.0, "r²SCAN": 86.9, "PBEsol": 85.3, "LDA": 91.1, "HSE06": 83.8}], "agreement": {"margin": 2.0, "all methods": {"on_each_member's_sign": {"agree": 7, "disagree": 0}, "on_each_pair's_order": {"agree": 16, "disagree": 0, "too_close_to_tell": 5}}, "r²SCAN against r²SCAN+rVV10": {"on_each_member's_sign": {"agree": 7, "disagree": 0}, "on_each_pair's_order": {"agree": 17, "disagree": 0, "too_close_to_tell": 4}, "mean_difference": -4.61, "mean_absolute_difference_as_percent_of_the_mean_size": 5.4, "mean_absolute_difference_in_changes_between_members_as_percent_of_their_mean_size": 9.8}, "PBEsol against r²SCAN+rVV10": {"on_each_member's_sign": {"agree": 7, "disagree": 0}, "on_each_pair's_order": {"agree": 17, "disagree": 0, "too_close_to_tell": 4}, "mean_difference": -5.94, "mean_absolute_difference_as_percent_of_the_mean_size": 7.0, "mean_absolute_difference_in_changes_between_members_as_percent_of_their_mean_size": 12.7}, "LDA against r²SCAN+rVV10": {"on_each_member's_sign": {"agree": 7, "disagree": 0}, "on_each_pair's_order": {"agree": 17, "disagree": 0, "too_close_to_tell": 4}, "mean_difference": -0.729, "mean_absolute_difference_as_percent_of_the_mean_size": 1.0, "mean_absolute_difference_in_changes_between_members_as_percent_of_their_mean_size": 13.2}, "HSE06 against r²SCAN+rVV10": {"on_each_member's_sign": {"agree": 7, "disagree": 0}, "on_each_pair's_order": {"agree": 16, "disagree": 0, "too_close_to_tell": 5}, "mean_difference": -7.41, "mean_absolute_difference_as_percent_of_the_mean_size": 8.7, "mean_absolute_difference_in_changes_between_members_as_percent_of_their_mean_size": 19.0}}}, {"quantity": "the polarisation that reverses by the layered hexagonal structure, in μC/cm²", "methods_and_checks": ["DFT, from structures that the learned potential PET-MAD proposed. Each semilocal functional has its own relaxations, and any other method is a single point on those of r²SCAN+rVV10. The nearest checks against measurements follow, for r²SCAN+rVV10. The polarisation, against the remanent one of AlScN, AlBN, AlYN, AlGdN, GaScN and ZnMgO films: 7% off on 15 values (mark 10%); the changes are 37% off; 6 of 6 go the right way. This met our marks."], "members": [{"member": "in quasi-random arrangement 1", "r²SCAN+rVV10": 116.5, "r²SCAN": 116.6, "PBEsol": 116.8, "LDA": 118.7}, {"member": "in quasi-random arrangement 2", "r²SCAN+rVV10": 115.8, "r²SCAN": 115.9, "PBEsol": 116.0, "LDA": 117.8}, {"member": "in quasi-random arrangement 3", "r²SCAN+rVV10": 116.6, "r²SCAN": 116.6, "PBEsol": 116.7, "LDA": 118.6}, {"member": "in quasi-random arrangement 4", "r²SCAN+rVV10": 115.4, "r²SCAN": 115.7, "PBEsol": 115.7, "LDA": 117.4}, {"member": "filling adjacent basal planes in turn", "r²SCAN+rVV10": 120.7, "r²SCAN": 120.3, "PBEsol": 120.5, "LDA": 122.9}, {"member": "confined to every second basal plane", "r²SCAN+rVV10": 118.0, "r²SCAN": 117.9, "PBEsol": 118.0, "LDA": 120.1}, {"member": "filling whole columns along c", "r²SCAN+rVV10": 116.4, "r²SCAN": 116.4, "PBEsol": 116.6, "LDA": 118.5}], "agreement": {"margin": 0.3, "all methods": {"on_each_member's_sign": {"agree": 7, "disagree": 0}, "on_each_pair's_order": {"agree": 17, "disagree": 0, "too_close_to_tell": 4}}, "r²SCAN against r²SCAN+rVV10": {"on_each_member's_sign": {"agree": 7, "disagree": 0}, "on_each_pair's_order": {"agree": 17, "disagree": 0, "too_close_to_tell": 4}, "mean_difference": 0.0, "mean_absolute_difference_as_percent_of_the_mean_size": 0.1, "mean_absolute_difference_in_changes_between_members_as_percent_of_their_mean_size": 12.7}, "PBEsol against r²SCAN+rVV10": {"on_each_member's_sign": {"agree": 7, "disagree": 0}, "on_each_pair's_order": {"agree": 17, "disagree": 0, "too_close_to_tell": 4}, "mean_difference": 0.129, "mean_absolute_difference_as_percent_of_the_mean_size": 0.2, "mean_absolute_difference_in_changes_between_members_as_percent_of_their_mean_size": 10.7}, "LDA against r²SCAN+rVV10": {"on_each_member's_sign": {"agree": 7, "disagree": 0}, "on_each_pair's_order": {"agree": 18, "disagree": 0, "too_close_to_tell": 3}, "mean_difference": 2.09, "mean_absolute_difference_as_percent_of_the_mean_size": 1.8, "mean_absolute_difference_in_changes_between_members_as_percent_of_their_mean_size": 5.4}}}]}